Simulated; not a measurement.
{"formula": "C10H6Br2Cl4CuN2", "space_group": "C2/c", "property": "relaxed structure and formation energy", "method": {"name": "r²SCAN+rVV10", "program": "dft", "known_error": "On molecular and organic crystals with hydrogen in our tests, none with a Hubbard U, it put 14 formation energies 0.1 eV per atom below their measured enthalpies, and made volumes 5% too small, on average. Its competing phases and elements may have used any of our builds. Put on one zero, their energies agreed within 0.13 meV per atom in nine of ten, but about one magnetic run in fifty ended in another state."}, "notes": ["The hull is built from a list of measured and predicted phases of these elements, in the same method. Most of those were relaxed by a learned potential and then loosely by DFT, which in a few left the potential's cell as it was.", "In our tests the cohesive energies of 22 transition metals missed by 0.4 eV per atom on average, and a compound carries its elements' errors in proportion.", "The formation energy leaves out zero-point energy, which matters with so much hydrogen.", "The cohesive energy is relative to free atoms, and not to free molecules.", "An organic compound can lie far above the hull and still keep, since its bonds change only over high barriers.", "The groups are judged by their atoms' distances, and leave out bonds to metals.", "A label such as C1 counts that element's sites, in the structure's order.", "Our list of phases has no other structure of this formula, so none was compared.", "r²SCAN binds monovalent Cu in halides too weakly against divalent Cu and the metal, by 0.3 to 0.5 eV for each Cu atom in our tests against measurement. So it makes the real CuCl, CuBr and CuI unstable, and halides with less Cu too stable.", "Its gap is called direct or indirect in the zone of the magnetic cell, which is twice as large as the crystal's primitive cell and folds its bands.", "Without a U, the gap in r²SCAN+rVV10 of a compound with moments on an open d shell can be several times too narrow.", "r²SCAN+rVV10 can choose the wrong magnetic order, or give one to a crystal that really has none."], "values": {"formation_energy_eV_per_atom": -0.105, "energy_above_hull_meV_per_atom": 255, "cohesive_energy_eV_per_atom": 4.63, "band_gap_eV": 1.38, "gap_is_direct": false, "least_direct_gap_eV": 1.41, "density_g_per_cm3": 2.35, "volume_Å3_per_atom": 14.67, "magnetic_order": "antiferromagnetic", "kind_of_order_is_decided_in_this_method": true, "net_moment_μB_per_formula_unit": 0.0, "covalent_groups_of_non_metals_per_formula_unit": {"C5H3BrClN": 2}, "dimensions_of_bonding": 0, "is_polar": false, "nearest_neighbours_Å": {"C–H": 1.08, "C–N": 1.34, "C–C": 1.38, "C–Cl": 1.72, "C–Br": 1.89, "Cu–N": 1.99, "Cu–Cl": 2.24}, "neighbours": {"Cu": "2 N at 1.99 Å (160° apart) and 2 Cl at 2.24 Å [CuN₂Cl₂, with angles of 93, 94, 138 and 160°]", "C1 and C3": "1 H at 1.08 Å and 2 C at 1.38 to 1.39 Å (C–C–C 118°)", "C2": "1 N at 1.34 Å, 1 C at 1.39 Å (N–C–C 123°) and 1 Cl at 1.72 Å", "C4": "2 C at 1.38 and 1.39 Å (120° apart) and 1 Br at 1.89 Å", "C5": "1 H at 1.08 Å, 1 N at 1.34 Å and 1 C at 1.38 Å (N–C–C 121°)", "N": "2 C at 1.34 Å (119° apart) and 1 Cu at 1.99 Å", "H1, H2 and H3": "1 C at 1.08 Å", "Br": "1 C at 1.89 Å", "Cl1": "1 C at 1.72 Å", "Cl2": "1 Cu at 2.24 Å"}, "lowest_mixture_of_other_formulas": [{"formula": "C", "share_of_atoms": 0.393}, {"formula": "NH4Cl", "space_group": "P-43m", "share_of_atoms": 0.36, "formation_energy_eV_per_atom": -0.706, "structure_is_from": "the Materials Project"}, {"formula": "CuCl2", "space_group": "C2/m", "share_of_atoms": 0.12, "formation_energy_eV_per_atom": -0.804, "structure_is_from": "the Materials Project"}, {"formula": "Br2", "share_of_atoms": 0.08}, {"formula": "C2Cl6", "space_group": "Pnma", "share_of_atoms": 0.027, "formation_energy_eV_per_atom": -0.301, "structure_is_from": "the Materials Project"}, {"formula": "N2", "space_group": "P4_2/mnm", "share_of_atoms": 0.02, "formation_energy_eV_per_atom": -0.047, "structure_is_from": "the Materials Project"}], "energy_above_that_mixture_meV_per_atom": 255}, "structure": {"cell": {"a": 7.952, "b": 12.697, "c": 14.534, "beta": 91.54}, "sites": [["Cu", "4e", 0, 0.2034, 0.25], ["C", "8f", 0.0022, 0.2555, 0.9257], ["C", "8f", 0.059, 0.3156, 0.0786], ["C", "8f", 0.0682, 0.3317, 0.9845], ["C", "8f", 0.0728, 0.1677, 0.5361], ["C", "8f", 0.0814, 0.1581, 0.4416], ["N", "8f", 0.0142, 0.2313, 0.3849], ["H", "8f", 0.0098, 0.2652, 0.852], ["H", "8f", 0.1279, 0.4015, 0.9579], ["H", "8f", 0.1422, 0.0922, 0.4089], ["Br", "8f", 0.1588, 0.0598, 0.6134], ["Cl", "8f", 0.1424, 0.4075, 0.1536], ["Cl", "8f", 0.2374, 0.359, 0.7563]], "relaxed_in": "r²SCAN+rVV10", "before_relaxation": {"source": "a measured one from the Crystallography Open Database", "space_group": "C2/c", "cell": {"a": 8.252, "b": 12.805, "c": 14.614, "beta": 90.9}, "sites": [["Cu", "4e", 0, 0.2026, 0.25], ["C", "8f", 0.0017, 0.2587, 0.9261], ["C", "8f", 0.0579, 0.316, 0.0781], ["C", "8f", 0.0673, 0.3344, 0.9848], ["C", "8f", 0.0689, 0.1723, 0.537], ["C", "8f", 0.0753, 0.1617, 0.4422], ["N", "8f", 0.0105, 0.2332, 0.3855], ["H", "8f", 0.0061, 0.267, 0.863], ["H", "8f", 0.1152, 0.3947, 0.9622], ["H", "8f", 0.1259, 0.1034, 0.4176], ["Br", "8f", 0.1542, 0.0664, 0.6129], ["Cl", "8f", 0.1379, 0.408, 0.1526], ["Cl", "8f", 0.2469, 0.3577, 0.7562]]}}, "measured": ["Measured at an unlisted temperature: a = 8.252 Å, b = 12.805 Å, c = 14.614 Å and β = 90.90° (Awwadi et al., New Journal of Chemistry, 2018; COD 7057227). The relaxed volume is 5.0% smaller. In the measured cell, the relaxed fractional coordinates put every atom but H within 0.10 Å of its measured place, and every H within 0.24 Å. A measured place of H is often rough, above all where it was found with X-rays, which hardly see H and put it too near the atom that it is bonded to."], "notes_on_the_results": {"notes": ["DFT reaches this structure both by itself and after a learned potential has taken the relaxation's first steps. No distortion of lower symmetry was looked for, except any that an order of spins or orbitals brings, so the crystal may be unstable against one.", "The strongest bonds, judged by their lengths, form separate CuC₁₀N₂H₆Br₂Cl₄ groups, and the shortest contact between those is H–Cl at 2.60 Å. Between atoms other than H it is Br–Cl at 3.27 Å.", "The formation energy is relative to fcc Cu, graphite, N₂ molecules, H₂ molecules, solid Br₂ and Cl₂ molecules.", "The spins lie 7.5 Å or more apart and hardly couple, so they would be paramagnetic at all but the lowest temperatures."]}, "run_times": {"relaxation_and_ground_state": ["The learned potential PET-MAD, first guess at the structure, which DFT may not use (50 atoms): 15 s on 4 vCPUs (Intel Xeon).", "r²SCAN+rVV10 single point, 15 runs (spin-polarised): from 7 s (50 atoms, 12 k-points, light settings) to 39 s (100 atoms, 6 k-points, light settings) on 16 vCPUs, summing to 3.9 min.", "r²SCAN+rVV10 single point (50 atoms, 8 k-points, light settings): 16 s on 4 vCPUs (Intel Xeon).", "r²SCAN+rVV10 relaxation, 6 runs (spin-polarised): from 16 s (50 atoms, 8 k-points, 8 steps) to 72 s (100 atoms, 40 k-points, 2 steps) on 16 vCPUs, summing to 4.3 min.", "r²SCAN+rVV10 single point with band energies, 2 runs (100 atoms, 40 k-points, spin-polarised): 1.8 min (bands at 58 k-points) and 3.9 min (bands at 48 k-points) on 16 vCPUs.", "Together these used 3.8 vCPU-hours."]}}